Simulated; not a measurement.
{"formula": "Mn6Fe2Co", "space_group": "P2_1/m", "property": "Bader charges", "method": {"name": "r²SCAN, with Bader's analysis of the density", "program": "our DFT code", "known_error": "In our tests on over 100 crystals, our DFT code's and VASP's mean charges of an element differed by 0.01 e in the median, and by about 0.3 e at most, in perchlorates, where our DFT code's match a calculation with all the electrons."}, "notes": ["Sites are numbered by element in the order of the structure's list, and are given only where an element's atoms differ by 0.05 e or more.", "A Bader charge is not an oxidation state: in a salt it's usually smaller, and in an alloy it also counts how the atoms share the space.", "Our own script averages the atoms' charges, and gives any maximum of the density on a bond between two like atoms of a non-metal or metalloid to those atoms.", "Electrons between the atoms, as in an electride, count as an atom's unless the density has a maximum there.", "The remaining notes are on the crystal's structure and ground state.", "r²SCAN puts the magnetic metals Cr, Fe and Co too low in energy beside many of their compounds, so one that has been made can seem unstable, most of all where that element is among its competing phases.", "r²SCAN can give a metal moments that are too large, or that the real one lacks, and can choose the wrong order.", "r²SCAN's large moments on Mn made several metals' volumes over 5% too large in our tests."], "caution": "The crystal's structure or ground state is in some doubt; see the notes after the results.", "values": {"mean_charges_e": {"Mn": 0.16, "Fe": -0.19, "Co": -0.57}, "charges_of_unlike_sites_e": {"Mn1": 0.16, "Mn2": 0.06, "Mn3": 0.15, "Mn4": 0.15, "Mn5": 0.17, "Mn6": 0.27, "Fe1": -0.22, "Fe2": -0.17}, "mean_basin_volumes_Å3": {"Mn": 12.7, "Fe": 13.5, "Co": 13.7}}, "structure": {"cell": {"a": 8.142, "b": 3.723, "c": 7.962, "beta": 103.99}, "sites": [["Mn", "2e", 0.0881, 0.25, 0.2688], ["Mn", "2e", 0.0916, 0.25, 0.6096], ["Mn", "2e", 0.0822, 0.25, 0.9458], ["Mn", "2e", 0.2539, -0.25, 0.5003], ["Mn", "2e", 0.413, 0.25, 0.3848], ["Mn", "2e", 0.5949, -0.25, -0.0566], ["Fe", "2e", 0.4223, 0.25, 0.7291], ["Fe", "2e", 0.7456, 0.25, 0.1667], ["Co", "2e", 0.7509, 0.25, 0.8253]], "relaxed_in": "r²SCAN", "starting_structure": "a calculated one from the Alexandria database"}, "ground_state": {"method": "r²SCAN", "program": "our DFT code", "energy_above_hull_meV_per_atom": 132, "magnetic_order": "antiferromagnetic"}, "notes_on_the_results": {"notes": ["The remaining notes are on the crystal's structure and ground state.", "The crystal's relaxation moved far from the starting structure."]}, "run_times": {"this_property": ["Our DFT code, r²SCAN single point with Bader charges (18 atoms, 384 k-points, spin-polarised): 4.7 min on 16 vCPUs (AMD EPYC)."]}}